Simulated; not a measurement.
{"formula": "La2MgMoO6", "space_group": "P-1", "property": "lattice thermal conductivity", "of": {"temperature_K": 300}, "method": {"name": "harmonic phonons by finite displacements in r²SCAN+U", "program": "Our DFT code for the forces and phonopy 4.13 for the interpolation, with our own scripts for the force constants and sums", "known_error": "In our tests of r²SCAN, 11 of 136 crystals with a measured structure had an imaginary mode, and in 7 crystals whose lowest mode was at 20i to 73i cm⁻¹, VASP's lay within 9 cm⁻¹ of it."}, "notes": ["Wavevectors q are in the reciprocal axes of the conventional cell.", "The remaining notes are on the crystal's structure and ground state.", "The gap in r²SCAN+U may be too narrow, but a U on Mo or W can also open a gap in a crystal that is really a metal.", "r²SCAN+U can choose the wrong magnetic order, or give one to a crystal that really has none."], "caution": "Some of these results are doubtful; see the notes after them.", "values": {"conductivity_W_per_m_K": null}, "structure": {"cell": {"a": 5.607, "b": 5.604, "c": 5.598, "alpha": 90.17, "beta": 118.8, "gamma": 119.79}, "sites": [["La", "2i", 0.4898, 0.7377, 0.2357], ["Mg", "1a", 0, 0, 0], ["Mo", "1g", 0, 0.5, 0.5], ["O", "2i", 0.0138, 0.6993, 0.8088], ["O", "2i", 0.0888, 0.8392, 0.3488], ["O", "2i", 0.4966, 0.3063, 0.1987]], "relaxed_in": "r²SCAN+U (U = 2.7 eV on Mo)", "starting_structure": "a calculated one from the Alexandria database"}, "ground_state": {"method": "r²SCAN+U", "program": "our DFT code", "energy_above_hull_meV_per_atom": 0, "magnetic_order": "antiferromagnetic"}, "notes_on_the_results": {"notes": ["No conductivity was calculated, since the Boltzmann equation needs every phonon to be real.", "There are imaginary modes at 1 of the 8 wavevectors that were calculated. The lowest calculated mode is 72i cm⁻¹ at q = (0, 1/2, 1/2). It has 54% of its kinetic energy on La and 46% on O. O moves furthest. So the crystal would distort at 0 K, unless zero-point motion prevents it. Heat can make such a structure stable, which harmonic phonons can't show.", "The remaining notes are on the crystal's structure and ground state.", "Learned potentials relaxed some other structures of this formula and put them higher, and DFT didn't calculate them, so one may still be lower."]}, "run_times": {"this_property": ["Our DFT code, r²SCAN+U single point, 151 runs (spin-polarised): from 25 s (20 atoms, 108 k-points) to 88 s (40 atoms, 54 k-points) on 16 vCPUs (AMD EPYC), summing to 2.4 h.", "Our DFT code, PBEsol+U single point, 4 runs (20 atoms, spin-polarised): from 10 s (24 k-points, light settings) to 16 s (36 k-points) on 4 vCPUs (AMD EPYC), summing to 53 s.", "Our DFT code, PBEsol+U single point (20 atoms, 150 k-points, spin-polarised): 15 s on 16 vCPUs (AMD EPYC).", "Our DFT code, PBEsol+U search for the lowest filling of the orbitals, 2 runs (20 atoms, 12 k-points, spin-polarised, light settings): 9 to 54 s each on 4 vCPUs (AMD EPYC).", "Our DFT code, PBEsol+U relaxation (20 atoms, 36 k-points, spin-polarised, 9 steps): 22 s on 16 vCPUs (AMD EPYC).", "Our DFT code, PBEsol+U single point with band energies, 2 runs (20 atoms, 150 k-points, spin-polarised): 19 s (bands at 66 k-points) and 33 s (bands at 142 k-points) on 16 vCPUs (AMD EPYC).", "Our DFT code, PBEsol+U DFPT permittivity and Born charges with their ground state (20 atoms, 64 k-points, further k-points of its own for the field's response, spin-polarised): 57 s on 16 vCPUs (AMD EPYC).", "phonopy, phonon spectrum and thermal properties from given force constants (10 atoms): 5 s on 4 vCPUs (AMD EPYC).", "phonopy, phonon density of states from given force constants (10 atoms): 3 s on 4 vCPUs (AMD EPYC).", "Together these used 40 vCPU-hours."]}}